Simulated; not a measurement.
{"title": "Infrared bands before and after a step. Ligand's removal by a hydrogen atom, on α-cristobalite SiO₂(101) with 4.9 single silanols per nm²: first HfCl₄ binds at O–H and loses Cl as HCl; and in this step an H atom takes the grafted group's Cl, as HCl", "sort": "ligand's removal by a hydrogen atom", "process": "Steps of this sort occur in a plasma's half-cycle of atomic layer deposition. These molecules and this surface are one of many combinations that were calculated for comparison, and need not be a working process.", "equation": "O–HfCl₃* + H → O–HfCl₂* + HCl", "notation": "A star marks what is bound to the surface. The atoms before a grafted atom count the surface's hydrogens that its ligands have taken, and it may be bonded to more.", "surface": "α-cristobalite SiO₂(101) with 4.9 single silanols per nm², carrying the product of O–H* + HfCl₄ → O–HfCl₃* + HCl. Its Hf atom is bonded to one O and one OH of the face's own", "molecules": ["HfCl₄, hafnium tetrachloride", "H, hydrogen atom", "HCl, hydrogen chloride"], "series": [{"series": "on α-cristobalite SiO₂(101) with 4.9 single silanols per nm²: first MCl₄ binds at O–H and loses Cl as HCl; and in this step an H atom takes the grafted group's Cl, as HCl", "what_changes": "the central atom M", "here": "Hf"}, {"series": "on α-cristobalite SiO₂(101) with 4.9 single silanols per nm²: first HfL₄ binds at O–H and loses L as HL; and in this step an H atom takes the grafted group's L, as HL", "what_changes": "the ligand L", "here": "Cl"}], "method": {"structures": "The slab was cut from the bulk crystal, with two sheets of tetrahedra. Its lowest layers are held at the bulk's places, and their cut bonds are capped with H. Its top was annealed with the learned potential PET-MAD-S 1.6, and r²SCAN+rVV10 then chose among several forms. The cell has r²SCAN+rVV10's own lattice constants. A learned potential (or in a few steps a rule) proposed the step's product, and r²SCAN+rVV10 in our DFT code relaxed it and the surface before the step. Lower forms may exist. The periodic cell is 12.86 by 12.86 Å at 99°, with about 10 Å of vacuum along z. For this record each method relaxed all but the 40 held atoms again, in that same cell, by our quasi-Newton optimiser on VASP's forces, to 0.015 eV/Å unless a doubt says otherwise.", "dft": "Plane-wave PAW DFT in VASP 6.6.1, with a cutoff of 520 eV, the Γ point alone, Gaussian smearing of 0.01 eV, a dipole correction, and no spin unless a note says so. A value is r²SCAN+rVV10's unless it names another method.", "vibrations": "Each method's force constants are from central differences of its forces, at ±0.03 Å, or ±0.015 Å for an H on C, N, O, F or another H. Only the atoms whose positions are listed move: the added and the reacting groups, some other groups whose bond to H the step stretches, shortens or turns, and some of the atoms that hold them. The others are held in place, and atoms that a translation of the slab relates share their constants.", "bands": "A band gathers nearby modes with one assignment, and gives their summed intensity and their mean wavenumber, weighted by the intensities of r²SCAN+rVV10's modes. Another method's modes, and those with every moving H replaced by D, are matched by overlap, and left out where that is poor. Modes under 300 cm⁻¹ aren't given, nor the slab's own, nor most that are dark because like groups move out of phase. A band's coupling is the kinetic energy that the held neighbours would have as free masses, as a share of its own. It's stated from 4%, where the band is less sure, and the band is left out from 8%, or from 30% for a ligand's own motion. Some that are given still lie among the slab's own phonons, and would mix with them.", "assignments": "Our code makes the assignments, by each bond's share of the potential energy and the bends' kinetic energies. Shares are rough for bends, and for bonds in a ring or a bridge, so a name with a share under half is unsure too. “On” lists a group's bonded neighbours, and a dash says nothing of a bond's order. Symmetric and antisymmetric compare a bridge's bonds to like atoms, and otherwise the like bonds of the atom that is named first. A skeletal bend changes the directions of the named atom's bonds to heavy atoms. Its share is scaled down above 1100 cm⁻¹, where such motion is mostly recoil. A group is called hydrogen-bonded if its H points towards a C, N, O or F within 2.2 Å, and weakly so within 2.6 Å. Those limits are 2.3 and 2.9 Å for a heavier chalcogen or halogen, and 1.8 and 2.05 Å for a hydride. A force constant is the Cartesian one between the bond's two atoms, along the bond, and not a valence one.", "intensities": "An intensity is the usual double-harmonic one, per mole of cells, for only the named directions of the field. The normal one is from the slope of the whole cell's dipole, so it includes the slab's screening, and is that for a field in the vacuum. That slope is found from the forces in fields of ±0.1 V/Å in PBEsol, and otherwise from the displacements. The in-plane one sums both directions, from PBEsol's Born charges by perturbation theory, with no dipole correction. These are rough on so few k-points, and what their sum misses zero by is taken off the slab's own heavy atoms. No in-plane one is given for a structure with spin, a gap under 0.5 eV or Born charges that failed our checks, where a band that looks weak may be strong for a field along the surface.", "anharmonicity": "“With anharmonicity” is an estimate for stretches of H, which takes each bond as a Morse oscillator whose exponent is from DFT's forces at ±0.06 Å, with one exponent for all of a carbon's H. It's rough for hydrogen-bonded groups."}, "known_errors": ["Against 27 measured bands of groups on oxides and nitrides, mostly as powders or films, r²SCAN+rVV10's wavenumbers (with anharmonicity for stretches of H, and otherwise harmonic) are a median 1.5% off, or 27 cm⁻¹, with 11 too high. 25 are within 6%, and the worst is 9% off. Of 24 differences of 20 cm⁻¹ or more between like bands, 19 have the right sign, and their median error is 60%. 2 more measured bands couldn't be matched with a calculated one. 1 hadn't finished, and couldn't turn the verdict. That missed our marks, which were a median of 2.5%, nine in ten within 6%, four signs in five, and differences to 50%.", "Intensities weren't checked on surfaces. In 21 measured bands of 8 small gases, r²SCAN+rVV10's are a median 18% off, and lie between 0.7 and 1.6 times the measured ones, which are themselves unsure by 10 to 20%.", "The former's intensities of over 10 km/mol changed by a median of under 1% (at most 87%).", "The former's intensities of over 10 km/mol changed by a median 3% (at most 25%).", "Wavenumbers are unscaled, and are for this one structure at rest, with its periodic images moving in phase. Overtones, Fermi resonances, line widths, temperature, other conformers and sites, and coupling to groups that are held are all left out."], "before_the_step": {"moving_atoms": "HfSi₃H₂O₃Cl₃", "modes_given": "8 of 36", "bands": [{"assignment": "O–H stretch of weakly hydrogen-bonded OH on Si", "at": "O97", "modes": 1, "harmonic_per_cm": {"r²SCAN+rVV10": 3776, "rev-vdW-DF2": 3648, "PBEsol": 3578}, "with_anharmonicity_per_cm": 3585, "harmonic_with_D_per_cm": 2750, "bond_Å": {"r²SCAN+rVV10": 0.963, "rev-vdW-DF2": 0.974, "PBEsol": 0.979}, "force_constant_eV_per_Å2": 48.8, "hydrogen_bond": "2.59 Å from H to Cl"}, {"assignment": "O–H stretch of hydrogen-bonded OH on Hf and Si", "at": "O104", "modes": 1, "harmonic_per_cm": {"r²SCAN+rVV10": 3537, "rev-vdW-DF2": 3392, "PBEsol": 3267}, "with_anharmonicity_per_cm": 3326, "harmonic_with_D_per_cm": 2576, "normal_intensity_km_per_mol": {"r²SCAN+rVV10": 0.2, "rev-vdW-DF2": 0.7, "PBEsol": 2.2}, "bond_Å": {"r²SCAN+rVV10": 0.978, "rev-vdW-DF2": 0.99, "PBEsol": 0.998}, "force_constant_eV_per_Å2": 42.9, "hydrogen_bond": "2.15 Å from H to O"}, {"assignment": "bend of OH on Hf and Si", "at": "O104", "modes": 1, "harmonic_per_cm": {"r²SCAN+rVV10": 1136, "rev-vdW-DF2": 1123, "PBEsol": 1152}, "harmonic_with_D_per_cm": 870, "normal_intensity_km_per_mol": {"r²SCAN+rVV10": 120, "rev-vdW-DF2": 100, "PBEsol": 100}}, {"assignment": "Si–O stretch of O on Hf and Si", "at": "O98", "share_percent": 55, "mixed_with": "Hf–O stretch of O on Hf and Si (27%)", "modes": 1, "harmonic_per_cm": {"r²SCAN+rVV10": 1029, "rev-vdW-DF2": 997, "PBEsol": 1008}, "harmonic_with_D_per_cm": 1031, "normal_intensity_km_per_mol": {"r²SCAN+rVV10": 320, "rev-vdW-DF2": 320, "PBEsol": 310}, "in_plane_intensity_km_per_mol": {"PBEsol": 300}, "bond_Å": {"r²SCAN+rVV10": 1.62, "rev-vdW-DF2": 1.631, "PBEsol": 1.629}, "force_constant_eV_per_Å2": 23.5}, {"assignment": "Si–O stretch of OH on Si", "at": "O97", "share_percent": 73, "mixed_with": "motion of the slab's own bonds (20%)", "modes": 1, "harmonic_per_cm": {"r²SCAN+rVV10": 929, "rev-vdW-DF2": 902, "PBEsol": 908}, "harmonic_with_D_per_cm": 909, "normal_intensity_km_per_mol": {"r²SCAN+rVV10": 23, "rev-vdW-DF2": 14, "PBEsol": 17}, "in_plane_intensity_km_per_mol": {"PBEsol": 22}, "bond_Å": {"r²SCAN+rVV10": 1.634, "rev-vdW-DF2": 1.647, "PBEsol": 1.643}, "force_constant_eV_per_Å2": 25.3}, {"assignment": "bend of OH on Si", "at": "O97", "share_percent": 59, "mixed_with": "motion of the slab's own bonds (20%)", "coupling_percent": 6, "modes": 1, "harmonic_per_cm": {"r²SCAN+rVV10": 859, "rev-vdW-DF2": 843, "PBEsol": 837}}, {"assignment": "Si–O stretch of OH on Hf and Si", "at": "O104", "coupling_percent": 4, "modes": 1, "harmonic_per_cm": {"r²SCAN+rVV10": 829, "rev-vdW-DF2": 799, "PBEsol": 807}, "harmonic_with_D_per_cm": 808, "normal_intensity_km_per_mol": {"r²SCAN+rVV10": 37, "rev-vdW-DF2": 37, "PBEsol": 31}, "bond_Å": {"r²SCAN+rVV10": 1.675, "rev-vdW-DF2": 1.688, "PBEsol": 1.685}, "force_constant_eV_per_Å2": 18.7}, {"assignment": "antisymmetric Hf–Cl stretch of Cl on Hf", "at": "Cl114 Cl115", "share_percent": 63, "mixed_with": "torsion of OH on Si (20%)", "coupling_percent": 21, "modes": 1, "harmonic_per_cm": {"r²SCAN+rVV10": 366, "rev-vdW-DF2": 353, "PBEsol": 368}, "harmonic_with_D_per_cm": 356, "bond_Å": {"r²SCAN+rVV10": 2.366, "rev-vdW-DF2": 2.372, "PBEsol": 2.368}, "force_constant_eV_per_Å2": 12.0}], "strongest_left_out_for_their_coupling": ["Hf–Cl stretch of Cl on Hf", "bend of OH on Hf and Si", "skeletal bend at Hf on three Cl and two O"], "agreement": "rev-vdW-DF2's wavenumbers lie a mean 3.0% below r²SCAN+rVV10's, and it agrees on the order of 7 of 7 pairs of bands 20 to 200 cm⁻¹ apart. PBEsol's wavenumbers lie a mean 2.6% below r²SCAN+rVV10's, and it agrees on the order of 7 of 7 pairs of bands 20 to 200 cm⁻¹ apart.", "positions_Å": "Si73 4.89 7.48 11.08; Si74 1.25 10.60 11.13; Si81 5.03 12.22 11.45; O97 5.01 8.36 12.45; O98 1.65 11.21 12.57; H101 4.61 8.05 13.28; O104 4.67 11.39 12.85; H108 4.99 10.46 12.86; Hf112 2.72 11.57 14.13; Cl113 0.98 11.88 15.65; Cl114 3.62 9.61 15.09; Cl115 3.59 13.77 14.37"}, "after_the_step": {"moving_atoms": "HfSi₃H₂O₃Cl₂", "modes_given": "8 of 33", "bands": [{"assignment": "O–H stretch of OH on Si", "at": "O97", "modes": 1, "harmonic_per_cm": {"r²SCAN+rVV10": 3821, "rev-vdW-DF2": 3689, "PBEsol": 3711}, "with_anharmonicity_per_cm": 3636, "harmonic_with_D_per_cm": 2783, "bond_Å": {"r²SCAN+rVV10": 0.961, "rev-vdW-DF2": 0.972, "PBEsol": 0.972}, "force_constant_eV_per_Å2": 50.0}, {"assignment": "O–H stretch of weakly hydrogen-bonded OH on Hf and Si", "at": "O104", "modes": 1, "harmonic_per_cm": {"r²SCAN+rVV10": 3593, "rev-vdW-DF2": 3431, "PBEsol": 3362}, "with_anharmonicity_per_cm": 3388, "harmonic_with_D_per_cm": 2618, "normal_intensity_km_per_mol": {"r²SCAN+rVV10": 0.7, "rev-vdW-DF2": 0.8, "PBEsol": 1.7}, "bond_Å": {"r²SCAN+rVV10": 0.974, "rev-vdW-DF2": 0.987, "PBEsol": 0.992}, "force_constant_eV_per_Å2": 44.4, "hydrogen_bond": "2.24 Å from H to O"}, {"assignment": "bend of OH on Hf and Si", "at": "O104", "modes": 1, "harmonic_per_cm": {"r²SCAN+rVV10": 1103, "rev-vdW-DF2": 1076, "PBEsol": 1079}}, {"assignment": "Si–O stretch of O on Hf and Si", "at": "O98", "share_percent": 58, "mixed_with": "Hf–O stretch of O on Hf and Si (21%)", "modes": 1, "harmonic_per_cm": {"r²SCAN+rVV10": 1040, "rev-vdW-DF2": 1001, "PBEsol": 1013}, "harmonic_with_D_per_cm": 1044, "bond_Å": {"r²SCAN+rVV10": 1.608, "rev-vdW-DF2": 1.622, "PBEsol": 1.619}, "force_constant_eV_per_Å2": 26.0}, {"assignment": "bend of OH on Si", "at": "O97", "share_percent": 43, "mixed_with": "Si–O stretch of OH on Si (35%); motion of the slab's own bonds (21%)", "modes": 1, "harmonic_per_cm": {"r²SCAN+rVV10": 932, "rev-vdW-DF2": 903, "PBEsol": 901}}, {"assignment": "Si–O stretch of OH on Si", "at": "O97", "share_percent": 55, "mixed_with": "bend of OH on Si (22%); motion of the slab's own bonds (21%)", "coupling_percent": 4, "modes": 1, "harmonic_per_cm": {"r²SCAN+rVV10": 885, "rev-vdW-DF2": 854, "PBEsol": 859}, "harmonic_with_D_per_cm": 897, "bond_Å": {"r²SCAN+rVV10": 1.639, "rev-vdW-DF2": 1.653, "PBEsol": 1.65}, "force_constant_eV_per_Å2": 25.0}, {"assignment": "Si–O stretch of OH on Hf and Si", "at": "O104", "coupling_percent": 5, "modes": 1, "harmonic_per_cm": {"r²SCAN+rVV10": 816, "rev-vdW-DF2": 779, "PBEsol": 786}, "harmonic_with_D_per_cm": 799, "bond_Å": {"r²SCAN+rVV10": 1.677, "rev-vdW-DF2": 1.693, "PBEsol": 1.69}, "force_constant_eV_per_Å2": 18.3}, {"assignment": "Hf–Cl stretch of Cl on Hf", "at": "Cl115", "coupling_percent": 27, "modes": 1, "harmonic_per_cm": {"r²SCAN+rVV10": 324, "rev-vdW-DF2": 318, "PBEsol": 325}, "harmonic_with_D_per_cm": 323, "bond_Å": {"r²SCAN+rVV10": 2.403, "rev-vdW-DF2": 2.403, "PBEsol": 2.388}, "force_constant_eV_per_Å2": 10.1}], "strongest_left_out_for_their_coupling": ["Hf–Cl stretch of Cl on Hf", "bend of OH on Hf and Si", "Hf–O stretch of OH on Hf and Si"], "agreement": "rev-vdW-DF2's wavenumbers lie a mean 3.4% below r²SCAN+rVV10's, and it agrees on the order of 7 of 7 pairs of bands 20 to 200 cm⁻¹ apart. PBEsol's wavenumbers lie a mean 3.0% below r²SCAN+rVV10's, and it agrees on the order of 7 of 7 pairs of bands 20 to 200 cm⁻¹ apart.", "positions_Å": "Si73 4.89 7.48 11.08; Si74 1.25 10.59 11.14; Si81 5.04 12.26 11.45; O97 4.98 8.31 12.49; O98 1.62 11.15 12.59; H101 4.87 7.83 13.32; O104 4.69 11.45 12.87; H108 4.97 10.51 12.90; Hf112 2.75 11.79 14.04; Cl113 1.60 11.29 15.99; Cl115 3.74 13.95 14.42"}, "difference_spectrum": {"about": "r²SCAN+rVV10's harmonic spectrum of the moving groups alone, after the step less before, for a field along the normal, with Gaussian lines 20 cm⁻¹ wide at half height. These are its largest peaks above 980 cm⁻¹ that come from the bands given, each as the km/mol of one line of the same height. A band that only shifts makes a loss beside a gain, though one of the two can be too low or too weak to be listed. Gases aren't included. Nor are any groups that were held, whose intensities can change by as much or more, as an adsorbate screens or turns them.", "peaks": [{"per_cm": 3821, "mostly": "O–H stretch of OH on Si"}, {"per_cm": 3776, "mostly": "O–H stretch of weakly hydrogen-bonded OH on Si"}, {"per_cm": 1136, "mostly": "bend of OH on Hf and Si"}, {"per_cm": 1103, "mostly": "bend of OH on Hf and Si"}, {"per_cm": 1044, "mostly": "Si–O stretch of O on Hf and Si"}, {"per_cm": 1026, "mostly": "Si–O stretch of O on Hf and Si"}], "held_groups": "By PBEsol's forces in fields of ±0.1 V/Å, and with each bond as a local mode, the held bonds' stretches' summed normal intensity goes from 162 to 163 km/mol for 5 O–H."}, "notes": ["The runs after the step had spin. They started from the moments of our DFT code's search for the lowest electronic state, and r²SCAN+rVV10's held the total moment at 1 μB. No other state was tried in VASP.", "Each run's warm-up is at the atoms' fixed density, where VASP warns that the stress and forces aren't correct. Those forces aren't used."], "run_times": ["r²SCAN+rVV10 relaxation in VASP, after a rough warm-up in PBEsol, 2 runs (114 to 115 atoms): 1,047 to 2,153 s each on 32 vCPUs (AMD EPYC, Intel Xeon).", "r²SCAN+rVV10 force constants and dipole derivatives by finite differences in VASP, after a rough warm-up in PBEsol, 11 runs (114 to 115 atoms): 1,103 to 10,712 s each on 32 vCPUs (AMD EPYC, Intel Xeon).", "rev-vdW-DF2 relaxation in VASP, after a rough warm-up in PBEsol, 2 runs (114 to 115 atoms): 2,046 to 3,526 s each on 16 vCPUs (AMD EPYC, Intel Xeon).", "rev-vdW-DF2 force constants and dipole derivatives by finite differences in VASP, after a rough warm-up in PBEsol, 10 runs (114 to 115 atoms): 1,571 to 15,216 s each on 16 vCPUs (AMD EPYC, Intel Xeon).", "PBEsol relaxation in VASP, after a rough warm-up in PBEsol, 2 runs (114 to 115 atoms): 1,551 to 2,044 s each on 16 vCPUs (AMD EPYC).", "PBEsol force constants and dipole derivatives by finite differences in VASP, after a rough warm-up in PBEsol, 10 runs (114 to 115 atoms): 564 to 14,011 s each on 16 vCPUs (AMD EPYC, Intel Xeon).", "PBEsol Born charges by perturbation theory in VASP, after a rough warm-up in PBEsol (115 atoms): 13,859 s on 16 vCPUs (AMD EPYC).", "PBEsol forces in two fields along the normal in VASP, after a rough warm-up in PBEsol, 2 runs (114 to 115 atoms): 295 to 742 s each on 16 vCPUs (AMD EPYC)."]}